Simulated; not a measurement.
{"formula": "Ca2LaRu", "space_group": "Pnma", "property": "relaxed structure and formation energy", "method": {"name": "r²SCAN", "program": "dft", "known_error": "On alloys and other crystals with few anions or none in our tests, it missed measured formation enthalpies by 0.05 eV per atom and volumes by 1.5% on average. Its competing phases and elements may have used any of our builds. Put on one zero, their energies agreed within 0.13 meV per atom in nine of ten, but about one magnetic run in fifty ended in another state."}, "notes": ["A learned potential took the relaxation's first steps, and DFT finished it. No distortion of lower symmetry was looked for, except any that an order of spins or orbitals brings, so the crystal may be unstable against one.", "The hull is built from a list of measured and predicted phases of these elements, in the same method. Most of those were relaxed by a learned potential and then loosely by DFT, which in a few left the potential's cell as it was.", "In our tests the cohesive energies of 22 transition metals missed by 0.4 eV per atom on average, and a compound carries its elements' errors in proportion.", "The states at the Fermi level are averaged over about 0.1 eV.", "The formation energy is relative to fcc Ca, double hcp La and hcp Ru.", "Our list of phases has no other structure of this formula, so none was compared."], "caution": "Some of these results are doubtful; see the notes after them.", "structure": {"cell": {"a": 7.544, "b": 9.919, "c": 6.682}, "sites": [["Ca", "8d", 0.1668, 0.0716, 0.1706], ["La", "4c", 0.0668, 0.25, 0.649], ["Ru", "4c", 0.3557, 0.25, 0.511]], "relaxed_in": "r²SCAN", "before_relaxation": {"source": "a calculated one from the Alexandria database", "space_group": "Pnma", "cell": {"a": 7.55, "b": 9.898, "c": 6.634}, "sites": [["Ca", "8d", 0.1684, 0.0707, 0.1675], ["La", "4c", 0.0582, 0.25, 0.6497], ["Ru", "4c", 0.3596, 0.25, 0.5074]]}}, "values": {"formation_energy_eV_per_atom": -0.159, "energy_above_hull_meV_per_atom": 0, "cohesive_energy_eV_per_atom": 3.76, "band_gap_eV": 0.0, "states_at_fermi_level_per_eV_per_atom": 0.6, "unenhanced_sommerfeld_coefficient_mJ_per_K2_per_mol_of_atoms": 1.41, "density_g_per_cm3": 4.25, "volume_Å3_per_atom": 31.25, "magnetic_order": "ferromagnetic", "kind_of_order_is_decided_in_this_method": true, "net_moment_μB_per_formula_unit": 0.33, "dimensions_of_bonding": 3, "is_polar": false, "nearest_neighbours_Å": {"La–Ru": 2.37, "Ca–Ru": 3.18}, "neighbours": {"Ca": "3 Ru (1 at 3.18, 1 at 3.22 and 1 at 3.37 Å), 6 Ca at 3.54 to 3.92 Å and 5 La at 3.73 to 4.10 Å", "La": "2 Ru at 2.37 and 2.77 Å (148° apart), 10 Ca at 3.73 to 4.10 Å and 2 La at 4.01 Å", "Ru": "2 La at 2.37 and 2.77 Å (102° apart) and 6 Ca (2 at 3.18, 2 at 3.22 and 2 at 3.37 Å)"}, "lowest_mixture_of_other_formulas": [{"formula": "LaRu", "space_group": "P6_3/mmc", "share_of_atoms": 0.5, "formation_energy_eV_per_atom": -0.244, "structure_is_from": "OQMD"}, {"formula": "Ca", "share_of_atoms": 0.5}], "energy_above_that_mixture_meV_per_atom": -37}, "notes_on_the_results": {"notes": ["DFT often gives a metal weak moments that the real one lacks, so this one's may not be real."]}, "run_times": {"relaxation_and_ground_state": ["The learned potential PET-MAD, first guess at the structure, which DFT may not use (16 atoms): 13 s on 4 vCPUs (AMD EPYC).", "r²SCAN single point, 3 runs (16 atoms): from 22 s (72 k-points, light settings) to 69 s (24 k-points, spin-polarised) on 4 vCPUs (AMD EPYC), summing to 1.9 min.", "r²SCAN single point, 11 runs: from 15 s (16 atoms, 180 k-points) to 70 s (16 atoms, 72 k-points, spin-polarised, light settings) on 16 vCPUs (AMD EPYC), summing to 7.1 min.", "r²SCAN relaxation, 2 runs (16 atoms): 22 s (80 k-points, 7 steps) and 81 s (72 k-points, spin-polarised, 6 steps) on 16 vCPUs (AMD EPYC).", "r²SCAN single point with band energies (16 atoms, 180 k-points, bands at 114 k-points, spin-polarised): 99 s on 16 vCPUs (AMD EPYC).", "Together these used 2.9 vCPU-hours."]}}